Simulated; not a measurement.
{"series": "Core levels after adsorption of the compounds M(NMe2)4 on bare Rh(111)", "what_changes": "the central atom M", "about": "These values are gathered from the members' own records, and the series may have further members that aren't given here. A pair of members is compared in the methods that have both. The methods disagree on it if two put it in opposite orders, each by more than any stated margin, and it's otherwise too close to tell if one is within that margin. Signs are counted likewise. A percentage is null where the mean size is within the margin. Agreement between methods doesn't show that they're right.", "quantities": [{"quantity": "shift of the named atom's line from the free molecule's, in eV", "methods_and_checks": ["Plane-wave PAW DFT in VASP 6.6.1, as the difference of total energies with and without a core hole, corrected on a surface for the hole's periodic images. Each functional takes the same structure, which r²SCAN+rVV10 in our DFT code relaxed, mostly from a learned potential's proposal. Each element's binding energies are tied to one measured line, so the functionals' agreement on their size shows little, and it's their changes between members that test them. The runs have a frozen core, and on our test molecules r²SCAN's 2p shifts of Al, Si, P and S were on average 6 to 7% larger than all-electron PySCF's, by up to 0.6 eV, and some metals' were off by as large a share or more. A small shift whose initial- and final-state parts nearly cancel can be off by a larger one. A member with unlike atoms of an element gives the sort that its note names. Unless the quantity names an element, that atom can be of another element from one member to the next, as the one that binds comes first. Outside metals each face has its own zero, its vacuum level, so a change of binding energy between faces includes that of their potentials, and spectra wouldn't show it as it stands. Members can differ in their site and coverage, and their own records have the known errors."], "members": [{"member": "Zr(NMe2)4", "note": "3d5/2 of Zr in Zr(NMe2)4, bonded to 4 N, and to 3 Rh of the surface; counted from free Zr(NMe2)4's Zr bonded to 4 N; its sort is unchecked against measurements", "r²SCAN": -0.06, "RPBE": -0.18, "PBEsol": 0.11}, {"member": "Sn(NMe2)4", "note": "3d5/2 of Sn in Sn(NMe2)4, bonded to 4 N, and to 2 Rh of the surface; counted from free Sn(NMe2)4's Sn bonded to 4 N; its own record has a doubt; its sort is unchecked against measurements", "r²SCAN": -1.25, "RPBE": -1.31, "PBEsol": -1.05}, {"member": "Hf(NMe2)4", "note": "4f7/2 of Hf in Hf(NMe2)4, bonded to 4 N, and to 3 Rh of the surface; counted from free Hf(NMe2)4's Hf bonded to 4 N; its sort is unchecked against measurements", "r²SCAN": 0.11, "RPBE": -0.01, "PBEsol": 0.25}], "agreement": {"margin": 0.1, "all methods": {"on_each_member's_sign": {"agree": 1, "disagree": 1, "too_close_to_tell": 1}, "on_each_pair's_order": {"agree": 3, "disagree": 0}}, "RPBE against r²SCAN": {"on_each_member's_sign": {"agree": 1, "disagree": 0, "too_close_to_tell": 2}, "on_each_pair's_order": {"agree": 3, "disagree": 0}, "mean_difference": -0.1, "mean_absolute_difference_as_percent_of_the_mean_size": 21.1, "mean_absolute_difference_in_changes_between_members_as_percent_of_their_mean_size": 4.4}, "PBEsol against r²SCAN": {"on_each_member's_sign": {"agree": 2, "disagree": 0, "too_close_to_tell": 1}, "on_each_pair's_order": {"agree": 3, "disagree": 0}, "mean_difference": 0.17, "mean_absolute_difference_as_percent_of_the_mean_size": 35.9, "mean_absolute_difference_in_changes_between_members_as_percent_of_their_mean_size": 4.4}}}, {"quantity": "N 1s binding energy from the Fermi level, in eV", "methods_and_checks": ["Plane-wave PAW DFT in VASP 6.6.1, as the difference of total energies with and without a core hole, corrected on a surface for the hole's periodic images. Each functional takes the same structure, which r²SCAN+rVV10 in our DFT code relaxed, mostly from a learned potential's proposal. Each element's binding energies are tied to one measured line, so the functionals' agreement on their size shows little, and it's their changes between members that test them. The runs have a frozen core, and on our test molecules r²SCAN's 2p shifts of Al, Si, P and S were on average 6 to 7% larger than all-electron PySCF's, by up to 0.6 eV, and some metals' were off by as large a share or more. A small shift whose initial- and final-state parts nearly cancel can be off by a larger one. A member with unlike atoms of an element gives the sort that its note names. Unless the quantity names an element, that atom can be of another element from one member to the next, as the one that binds comes first. Outside metals each face has its own zero, its vacuum level, so a change of binding energy between faces includes that of their potentials, and spectra wouldn't show it as it stands. Members can differ in their site and coverage, and their own records have the known errors."], "members": [{"member": "Zr(NMe2)4", "note": "1s of N in Zr(NMe2)4, bonded to 2 C and Zr, and to Rh of the surface; its sort is unchecked against measurements", "r²SCAN": 398.49, "RPBE": 398.5, "PBEsol": 398.63}, {"member": "Sn(NMe2)4", "note": "1s of N in Sn(NMe2)4, bonded to 2 C and Sn, and to Rh of the surface; its own record has a doubt; its sort is unchecked against measurements", "r²SCAN": 397.56, "RPBE": 397.62, "PBEsol": 397.79}, {"member": "Hf(NMe2)4", "note": "1s of N in Hf(NMe2)4, bonded to 2 C and Hf, and to Rh of the surface; its sort is unchecked against measurements", "r²SCAN": 398.55, "RPBE": 398.56, "PBEsol": 398.69}], "agreement": {"margin": 0.1, "all methods": {"on_each_member's_sign": {"agree": 3, "disagree": 0}, "on_each_pair's_order": {"agree": 2, "disagree": 0, "too_close_to_tell": 1}}, "RPBE against r²SCAN": {"on_each_member's_sign": {"agree": 3, "disagree": 0}, "on_each_pair's_order": {"agree": 2, "disagree": 0, "too_close_to_tell": 1}, "mean_difference": 0.0267, "mean_absolute_difference_as_percent_of_the_mean_size": 0.0, "mean_absolute_difference_in_changes_between_members_as_percent_of_their_mean_size": 5.1}, "PBEsol against r²SCAN": {"on_each_member's_sign": {"agree": 3, "disagree": 0}, "on_each_pair's_order": {"agree": 2, "disagree": 0, "too_close_to_tell": 1}, "mean_difference": 0.17, "mean_absolute_difference_as_percent_of_the_mean_size": 0.0, "mean_absolute_difference_in_changes_between_members_as_percent_of_their_mean_size": 9.1}}}, {"quantity": "C 1s binding energy from the Fermi level, in eV", "methods_and_checks": ["Plane-wave PAW DFT in VASP 6.6.1, as the difference of total energies with and without a core hole, corrected on a surface for the hole's periodic images. Each functional takes the same structure, which r²SCAN+rVV10 in our DFT code relaxed, mostly from a learned potential's proposal. Each element's binding energies are tied to one measured line, so the functionals' agreement on their size shows little, and it's their changes between members that test them. The runs have a frozen core, and on our test molecules r²SCAN's 2p shifts of Al, Si, P and S were on average 6 to 7% larger than all-electron PySCF's, by up to 0.6 eV, and some metals' were off by as large a share or more. A small shift whose initial- and final-state parts nearly cancel can be off by a larger one. A member with unlike atoms of an element gives the sort that its note names. Unless the quantity names an element, that atom can be of another element from one member to the next, as the one that binds comes first. Outside metals each face has its own zero, its vacuum level, so a change of binding energy between faces includes that of their potentials, and spectra wouldn't show it as it stands. Members can differ in their site and coverage, and their own records have the known errors."], "members": [{"member": "Zr(NMe2)4", "note": "1s of C in Zr(NMe2)4, bonded to 3 H and N; its sort is unchecked against measurements", "r²SCAN": 285.39, "RPBE": 285.33, "PBEsol": 285.25}, {"member": "Sn(NMe2)4", "note": "1s of C in Sn(NMe2)4, bonded to 3 H and N; its own record has a doubt; its sort is unchecked against measurements. With a hole in every cell the work function is under 2 eV, so the species probably draws too many electrons.", "r²SCAN": 285.17, "RPBE": 285.18, "PBEsol": 285.15}, {"member": "Hf(NMe2)4", "note": "1s of C in Hf(NMe2)4, bonded to 3 H and N; its sort is unchecked against measurements", "r²SCAN": 285.41, "RPBE": 285.34, "PBEsol": 285.26}], "agreement": {"margin": 0.1, "all methods": {"on_each_member's_sign": {"agree": 3, "disagree": 0}, "on_each_pair's_order": {"agree": 1, "disagree": 0, "too_close_to_tell": 2}}, "RPBE against r²SCAN": {"on_each_member's_sign": {"agree": 3, "disagree": 0}, "on_each_pair's_order": {"agree": 2, "disagree": 0, "too_close_to_tell": 1}, "mean_difference": -0.04, "mean_absolute_difference_as_percent_of_the_mean_size": 0.0, "mean_absolute_difference_in_changes_between_members_as_percent_of_their_mean_size": 33.3}, "PBEsol against r²SCAN": {"on_each_member's_sign": {"agree": 3, "disagree": 0}, "on_each_pair's_order": {"agree": 1, "disagree": 0, "too_close_to_tell": 2}, "mean_difference": -0.103, "mean_absolute_difference_as_percent_of_the_mean_size": 0.0, "mean_absolute_difference_in_changes_between_members_as_percent_of_their_mean_size": 54.2}}}, {"quantity": "shift from the substrate's own line, of a surface atom that the species has changed, in eV", "methods_and_checks": ["Plane-wave PAW DFT in VASP 6.6.1, as the difference of total energies with and without a core hole, corrected on a surface for the hole's periodic images. Each functional takes the same structure, which r²SCAN+rVV10 in our DFT code relaxed, mostly from a learned potential's proposal. Each element's binding energies are tied to one measured line, so the functionals' agreement on their size shows little, and it's their changes between members that test them. The runs have a frozen core, and on our test molecules r²SCAN's 2p shifts of Al, Si, P and S were on average 6 to 7% larger than all-electron PySCF's, by up to 0.6 eV, and some metals' were off by as large a share or more. A small shift whose initial- and final-state parts nearly cancel can be off by a larger one. A member with unlike atoms of an element gives the sort that its note names. Unless the quantity names an element, that atom can be of another element from one member to the next, as the one that binds comes first. Outside metals each face has its own zero, its vacuum level, so a change of binding energy between faces includes that of their potentials, and spectra wouldn't show it as it stands. Members can differ in their site and coverage, and their own records have the known errors."], "members": [{"member": "Zr(NMe2)4", "note": "3d5/2 of surface Rh bonded to 9 Rh, and to N and Zr of the species; its sort is unchecked against measurements", "r²SCAN": -0.04, "RPBE": -0.07, "PBEsol": -0.08}, {"member": "Sn(NMe2)4", "note": "3d5/2 of surface Rh bonded to 9 Rh, and to N of the species; its own record has a doubt; its sort is unchecked against measurements", "r²SCAN": 0.03, "RPBE": -0.02, "PBEsol": -0.02}, {"member": "Hf(NMe2)4", "note": "3d5/2 of surface Rh bonded to 9 Rh, and to N and Hf of the species; its sort is unchecked against measurements", "r²SCAN": -0.03, "RPBE": -0.08, "PBEsol": -0.08}], "agreement": {"margin": 0.1, "all methods": {"on_each_member's_sign": {"agree": 0, "disagree": 0, "too_close_to_tell": 3}, "on_each_pair's_order": {"agree": 0, "disagree": 0, "too_close_to_tell": 3}}, "RPBE against r²SCAN": {"on_each_member's_sign": {"agree": 0, "disagree": 0, "too_close_to_tell": 3}, "on_each_pair's_order": {"agree": 0, "disagree": 0, "too_close_to_tell": 3}, "mean_difference": -0.0433, "mean_absolute_difference_as_percent_of_the_mean_size": null, "mean_absolute_difference_in_changes_between_members_as_percent_of_their_mean_size": null}, "PBEsol against r²SCAN": {"on_each_member's_sign": {"agree": 0, "disagree": 0, "too_close_to_tell": 3}, "on_each_pair's_order": {"agree": 0, "disagree": 0, "too_close_to_tell": 3}, "mean_difference": -0.0467, "mean_absolute_difference_as_percent_of_the_mean_size": null, "mean_absolute_difference_in_changes_between_members_as_percent_of_their_mean_size": null}}}]}